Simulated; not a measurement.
{"formula": "RhPtGe2", "space_group": "Pmc2_1", "property": "orbital make-up of the electronic states", "method": {"name": "r²SCAN, with Löwdin's projections of the states", "program": "our DFT code", "known_error": "In our tests on 61 crystals, our DFT code and VASP agreed within 0.05 eV on a centre and 1 point on a share nine times in ten, but another choice of orbitals often changes a share by 10 to 60% of itself, and typically moves a centre by 0.1 eV, or by 0.3 for an early metal's d and 0.7 for a metal's p."}, "notes": ["Our DFT code projects the states on free atoms' orbitals, made orthogonal by Löwdin's method, and our own script averages over energy, so counts and shares are approximate.", "A shell's centre is the mean energy of the middle 80% of its filled states, over all its element's atoms, and its marks are the means around their 10% and 90% points. Its count includes its share of the bonds, so a formally empty shell has one too.", "Energies are from the Fermi level, and states are counted down to −12 eV, or −17 for Ge 4s and Ge 4p. A shell may have gaps between its marks, so its centre is a mean and needn't be a level. Weight in a distant band can pull a mark far out, and the centre too.", "Densities of states are of both spins, and are converged to about 5%, except beside narrow peaks and in dips. Those at the Fermi level are averaged over about 0.1 eV, so beside a steep edge they take in its tail.", "The rest of the states lies in shells that aren't named, such as most elements' outer s, or in no orbital, as between the atoms. Most metals' empty p shells aren't projected on, so their neighbours' counts and shares take in part of that weight.", "These states are calculated without spin–orbit coupling, which would split Pt 5d."], "structure": {"cell": {"a": 3.622, "b": 6.237, "c": 5.572}, "sites": [["Rh", "2a", 0, 0.0494, 0], ["Pt", "2b", 0.5, 0.4456, 0.0022], ["Ge", "2a", 0, 0.3223, 0.6836], ["Ge", "2b", 0.5, 0.1566, 0.3068]], "relaxed_in": "r²SCAN", "starting_structure": "a calculated one from the Open Quantum Materials Database"}, "values": {"filled_shells": {"Rh 4d": {"electrons_per_atom": 8.4, "centre_eV": -3.07, "lower_mark_eV": -5.6, "upper_mark_eV": -1.3}, "Pt 5d": {"electrons_per_atom": 8.9, "centre_eV": -4.14, "lower_mark_eV": -6.5, "upper_mark_eV": -2.0}, "Ge 4s": {"electrons_per_atom": 1.4, "centre_eV": -9.28, "lower_mark_eV": -11.5, "upper_mark_eV": -3.4}, "Ge 4p": {"electrons_per_atom": 2.6, "centre_eV": -4.2, "lower_mark_eV": -7.8, "upper_mark_eV": -1.0}}, "states_at_the_fermi_level_per_eV_per_atom": 0.16, "mean_states_per_eV_per_atom_in_ranges_from_the_fermi_level": {"−1.5 to 0 eV": 0.45, "−0.3 to 0 eV": 0.15, "0 to 0.3 eV": 0.24, "0 to 1.5 eV": 0.3}, "shares_at_the_fermi_level_percent": {"Ge 4p": 38, "Rh 4d": 30, "Pt 5d": 18, "Ge 4s": 8, "the rest": 6}, "states_at_the_fermi_level_per_eV_per_atom_of_its_element": {"Rh 4d": 0.19, "Pt 5d": 0.12, "Ge 4s": 0.025, "Ge 4p": 0.12}}, "ground_state": {"method": "r²SCAN", "program": "our DFT code", "energy_above_hull_meV_per_atom": 0, "magnetic_order": "none"}, "notes_on_the_results": {"notes": ["Within 1.5 eV of the Fermi level the density of states, per eV and atom and averaged over about 0.1 eV, is highest (0.77) at −1.35 eV. Within 1.5 eV of the Fermi level it is lowest (0.15) at −0.15 eV."]}, "run_times": {"this_property": ["Our DFT code, r²SCAN single point with density of states (8 atoms, 420 k-points, 2,376-point k-mesh for the density of states): 28 s on 16 vCPUs (AMD EPYC)."]}}